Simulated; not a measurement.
{"formula": "BeFeF5", "space_group": "Pnma", "property": "relaxed structure and formation energy", "method": {"name": "r²SCAN+U (U = 2.5 eV on Fe)", "program": "dft", "known_error": "On oxides and halides with a U in our tests, it missed measured formation enthalpies by 0.03 eV per atom and volumes by 1% on average. Its competing phases and elements may have used any of our builds. Put on one zero, their energies agreed within 0.13 meV per atom in nine of ten, but about one magnetic run in fifty ended in another state."}, "notes": ["A learned potential took the relaxation's first steps, and DFT finished it. No distortion of lower symmetry was looked for, except any that an order of spins or orbitals brings, so the crystal may be unstable against one.", "The hull is built from a list of measured and predicted phases of these elements, in the same method. Most of those were relaxed by a learned potential and then loosely by DFT, which in a few left the potential's cell as it was.", "The energies of the metals with a U, and of O₂, F₂ and Cl₂, each have a shift that is fitted to measured formation enthalpies.", "In our tests on fluorides of Cr and Co, the method favoured the metal's higher valence by about 0.2 eV per metal atom, which bears on the energy above the hull.", "A label such as F1 counts that element's sites, in the structure's order.", "The formation energy is relative to hcp Be, Fe's fitted energy and F₂'s fitted energy.", "Our list of phases has no other structure of this formula, so none was compared.", "In our tests on five chlorides and bromides, the gap in r²SCAN with a U was up to 1.5 eV too narrow. We have tested no fluoride, whose gap may be several eV too narrow.", "r²SCAN+U can choose the wrong magnetic order, or give one to a crystal that really has none."], "structure": {"cell": {"a": 11.24, "b": 5.317, "c": 6.645}, "sites": [["Be", "4c", 0.1559, 0.25, 0.4751], ["Fe", "4c", 0.4358, 0.25, 0.6779], ["F", "4a", 0, 0, 0], ["F", "4c", 0.084, 0.25, 0.6737], ["F", "4c", 0.2903, 0.25, 0.5241], ["F", "8d", 0.1258, 0.0102, 0.3526]], "relaxed_in": "r²SCAN+U (U = 2.5 eV on Fe)", "before_relaxation": {"source": "a calculated one from the Alexandria database", "space_group": "Pnma", "cell": {"a": 11.356, "b": 5.362, "c": 6.71}, "sites": [["Be", "4c", 0.1564, 0.25, 0.4751], ["Fe", "4c", 0.4351, 0.25, 0.6794], ["F", "4a", 0, 0, 0], ["F", "4c", 0.0826, 0.25, 0.6711], ["F", "4c", 0.2902, 0.25, 0.5245], ["F", "8d", 0.1274, 0.0099, 0.3513]]}}, "values": {"formation_energy_eV_per_atom": -2.988, "energy_above_hull_meV_per_atom": 27, "band_gap_eV": 4.36, "gap_is_direct": false, "least_direct_gap_eV": 4.38, "density_g_per_cm3": 2.67, "volume_Å3_per_atom": 14.18, "magnetic_order": "antiferromagnetic", "kind_of_order_is_decided_in_this_method": true, "net_moment_μB_per_formula_unit": 0.0, "dimensions_of_bonding": 3, "is_polar": false, "nearest_neighbours_Å": {"Be–F": 1.55, "Fe–F": 1.92}, "neighbours": {"Be": "4 F at 1.55 Å [BeF₄ tetrahedron]", "Fe": "6 F (2 at 1.92, 3 at 1.93 and 1 at 1.94 Å) [FeF₆ octahedron]", "F1": "2 Fe at 1.92 Å (180° apart)", "F2": "1 Be at 1.55 Å and 1 Fe at 1.94 Å", "F3": "1 Be at 1.55 Å and 1 Fe at 1.93 Å", "F4": "1 Be at 1.55 Å and 1 Fe at 1.93 Å"}, "shortest_distances_of_other_pairs_Å": {"Be–Fe": 3.38, "Fe–Fe": 3.84}, "lowest_mixture_of_other_formulas": [{"formula": "FeF3", "space_group": "R-3c", "share_of_atoms": 0.571, "formation_energy_eV_per_atom": -2.638, "structure_is_from": "the Materials Project"}, {"formula": "BeF2", "space_group": "P3_121", "share_of_atoms": 0.429, "formation_energy_eV_per_atom": -3.517, "structure_is_from": "the Materials Project"}], "energy_above_that_mixture_meV_per_atom": 27}, "notes_on_the_results": {"notes": ["Through its 4 F, Be shares corners with 4 Fe. Through its 6 F, Fe shares corners with 4 Be and 2 Fe (Fe–F–Fe 180°).", "Occupations of the d shells' natural orbitals, out of 1 for each spin, with U = 2.5 eV on Fe: Fe, majority 0.99 × 5 and minority 0.19, 0.18, 0.08 × 3.", "The band gap is indirect, from the zone-boundary point k = (0, 0.5, 0) to the zone-boundary point k = (0, 0, 0.5). The least direct gap lies at the zone-boundary point k = (0, 0.5, 0). Here k is in the reciprocal axes of the conventional cell."]}, "run_times": {"relaxation_and_ground_state": ["The learned potential PET-OMat, first guess at the structure, which DFT may not use (28 atoms): 12 s on 4 vCPUs (Intel Xeon).", "r²SCAN+U single point, 10 runs (28 atoms, spin-polarised): from 20 s to 45 s (both of those: 18 k-points, light settings) on 4 vCPUs (Intel Xeon), summing to 5.4 min.", "r²SCAN+U single point, 10 runs (spin-polarised): from 10 s (56 atoms, 8 k-points, light settings) to 36 s (28 atoms, 108 k-points) on 16 vCPUs, summing to 2.7 min.", "r²SCAN+U relaxation, 2 runs (28 atoms, 24 k-points, spin-polarised, 5 steps): 17 to 19 s each on 16 vCPUs (Intel Xeon).", "r²SCAN+U single point (28 atoms, 18 k-points, light settings): 41 s on 4 vCPUs (Intel Xeon).", "r²SCAN+U single point with band energies, 2 runs (28 atoms, 108 k-points, spin-polarised): 63 s (bands at 34 k-points) and 74 s (bands at 64 k-points) on 16 vCPUs (Intel Xeon).", "Together these used 1.9 vCPU-hours."]}}